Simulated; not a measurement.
{"series": "V in the voids of amorphous alloys that are about half Co", "what_changes": "the other metal", "about": "These values are gathered from the members' own records, and the series may have further members that aren't given here. A pair of members is compared in the methods that have both. The methods disagree on it if two put it in opposite orders, each by more than any stated margin, and it's otherwise too close to tell if one is within that margin. Signs are counted likewise. A percentage is null where the mean size is within the margin. Agreement between methods doesn't show that they're right.", "quantities": [{"quantity": "the mean solution energy of an extra atom that was put into a void, against its element, in eV", "methods_and_checks": ["Plane-wave PAW DFT, on paths that a learned potential proposed, in cells of 100 to 120 atoms that learned potentials quenched. The other methods are single points on them, and PBEsol's and RPBE's are scaled to their own volumes. This missed its check. In 16 scored cases in glasses of metals alone, the main method's mean barrier was on average 48% from the measured activation energy of diffusion (Hahn et al., 1987; Dörner and Mehrer, 1991; Sharma et al., 1994; Faupel et al., 2003; Rigoni et al., 2024), and too low in all, where our mark was 20%. So these single hops' barriers and rates shouldn't be taken for those of long-range diffusion. Changes between guests in one glass were off by a mean of 0.18 eV, or 65% of their measured size, and 8 of the 8 over 0.3 eV had the right sign. Ag's mean barrier in CuZr was 32% over a doubtful measurement that we had set aside beforehand. No solution energy was checked. Sites differ, so in nitrides and carbides a case's mean solution energy has a standard error of about 0.24 eV (34% of its typical size), and its mean barrier one of 0.23 eV (18%). In other hosts those are 0.16 eV (26%) and 0.18 eV (16%)."]}, {"quantity": "the mean barrier of the lowest single hop that was found from where it came to rest, in eV", "methods_and_checks": ["Plane-wave PAW DFT, on paths that a learned potential proposed, in cells of 100 to 120 atoms that learned potentials quenched. The other methods are single points on them, and PBEsol's and RPBE's are scaled to their own volumes. This missed its check. In 16 scored cases in glasses of metals alone, the main method's mean barrier was on average 48% from the measured activation energy of diffusion (Hahn et al., 1987; Dörner and Mehrer, 1991; Sharma et al., 1994; Faupel et al., 2003; Rigoni et al., 2024), and too low in all, where our mark was 20%. So these single hops' barriers and rates shouldn't be taken for those of long-range diffusion. Changes between guests in one glass were off by a mean of 0.18 eV, or 65% of their measured size, and 8 of the 8 over 0.3 eV had the right sign. Ag's mean barrier in CuZr was 32% over a doubtful measurement that we had set aside beforehand. No solution energy was checked. Sites differ, so in nitrides and carbides a case's mean solution energy has a standard error of about 0.24 eV (34% of its typical size), and its mean barrier one of 0.23 eV (18%). In other hosts those are 0.16 eV (26%) and 0.18 eV (16%)."], "members": [{"member": "amorphous Co₅₀Ti₅₀"}, {"member": "amorphous Co₅₀Zr₅₀"}, {"member": "amorphous Co₅₀Ta₅₀"}, {"member": "amorphous Co₅₅W₄₅"}]}, {"quantity": "the mean energy at that hop's top, against the guest's element, in eV", "methods_and_checks": ["Plane-wave PAW DFT, on paths that a learned potential proposed, in cells of 100 to 120 atoms that learned potentials quenched. The other methods are single points on them, and PBEsol's and RPBE's are scaled to their own volumes. This missed its check. In 16 scored cases in glasses of metals alone, the main method's mean barrier was on average 48% from the measured activation energy of diffusion (Hahn et al., 1987; Dörner and Mehrer, 1991; Sharma et al., 1994; Faupel et al., 2003; Rigoni et al., 2024), and too low in all, where our mark was 20%. So these single hops' barriers and rates shouldn't be taken for those of long-range diffusion. Changes between guests in one glass were off by a mean of 0.18 eV, or 65% of their measured size, and 8 of the 8 over 0.3 eV had the right sign. Ag's mean barrier in CuZr was 32% over a doubtful measurement that we had set aside beforehand. No solution energy was checked. Sites differ, so in nitrides and carbides a case's mean solution energy has a standard error of about 0.24 eV (34% of its typical size), and its mean barrier one of 0.23 eV (18%). In other hosts those are 0.16 eV (26%) and 0.18 eV (16%)."], "members": [{"member": "amorphous Co₅₀Ti₅₀"}, {"member": "amorphous Co₅₀Zr₅₀"}, {"member": "amorphous Co₅₀Ta₅₀"}, {"member": "amorphous Co₅₅W₄₅"}]}]}